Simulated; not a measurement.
{"material": "amorphous La₀.₇Ta₀.₃O₁.₈ on 4H-SiC", "family": "amorphous insulators on GaN and silicon carbide", "design": {"channel": "4H-SiC", "host": "La", "guest": "Ta", "share": 0.3, "nitrogen": 0}, "what": "one cell of amorphous La₀.₇Ta₀.₃O₁.₈", "formula": "La24Ta10O61", "method": "Quenched from the melt with the learned potential PET-MAD, which also gave the vibrations, and relaxed with its cell in r²SCAN (our DFT code). The gap with vibrations is from one snapshot, so its difference from the gap at rest is noisy. A gap is at Γ. It passes over one filled level for every 20 anions, and up to as many empty ones that are spread over fewer than ten atoms. The optical permittivity is from r²SCAN in VASP.", "check_against_measurements": {"summary": "Barriers for holes were compared with 18 photoemission values from three groups, mostly of simple oxides on GaN. A change of insulator within one group's values was 0.63 eV off, against 1.03 eV for predicting no change, but among the metal oxides alone it was hardly better than predicting no change. Barriers for electrons failed the same check (1.6 eV off, no better than no change), and oxynitrides, the interface's own dipole and the other properties are unchecked.", "properties": {"barrier for holes": {"bar": "missed, with an error in a change of 0.63 eV, where 0.5 was allowed and predicting no change gives 1.03", "least_change_taken_as_resolved": "0.65 eV"}}, "failed": {"barrier for electrons": "an error in a change of 1.63 eV, against a bar of 0.50 and 1.60 for predicting no change"}}, "known_limit": "Against 12 measured cases on GaN and SiC, ten of this method's conduction edges were within about 0.8 eV, as often high as low. MgO's was about 3 eV too low, and that of an oxide of Al and Ti 1.5 eV too high. So a change in the barrier for electrons between insulators was no better than predicting none.", "caveats": ["By our own rule, a cell is partly crystallised if its cations' strongest Bragg peak is over half a perfect crystal's. Glassy ones have 0.15 to 0.4 of it, and some lie between.", "The hybrid's gaps of these glasses can miss those of real films by about 2 eV either way. Silica's is 9.9 eV against a measured 8.9 (Afanas'ev and Stesmans, 2000), and MgO's barriers on GaN are 2.3 eV for holes and 0.1 for electrons, against a measured 1.2 and 2.8 (Supardan and colleagues, 2019)."], "quench_ps": 13.8, "partly_crystallised": false, "density_g_cm3": 6.802, "optical_permittivity_zz": 4.128, "gap_ev": {"r2scan": 4.382, "hse06": 5.492, "dielectric_dependent_pbe0": 6.178, "dielectric_dependent_pbe0_with_vibrations": 5.877}, "cations": {"La": {"anions_around": 7.333, "median_bond_angstrom": 2.504}, "Ta": {"anions_around": 5.5, "median_bond_angstrom": 1.961}}, "largest_force_left_ev_angstrom": 0.071, "structure_from_learned_potential": {"lattice_angstrom": [[11.439, 0.0, 0.0], [0.0, 11.439, 0.0], [0.0, 0.0, 11.439]], "sites_fractional": [["O", 0.0454, 0.4783, 0.6023], ["O", 0.568, 0.5518, 0.6485], ["O", 0.9738, 0.0111, 0.7955], ["La", 0.7912, 0.1297, 0.8272], ["La", 0.9086, 0.4325, 0.7508], ["O", 0.4291, 0.9771, 0.8192], ["Ta", 0.9793, 0.9467, 0.6345], ["O", 0.5911, 0.832, 0.6486], ["La", 0.4891, 0.1254, 0.3019], ["Ta", 0.7016, 0.5168, 0.5514], ["La", 0.4867, 0.0458, 0.9903], ["La", 0.9689, 0.7612, 0.2382], ["O", 0.8783, 0.4502, 0.962], ["O", 0.9327, 0.2384, 0.7351], ["La", 0.0951, 0.39, 0.4241], ["O", 0.0838, 0.0481, 0.2929], ["Ta", 0.044, 0.5131, 0.9919], ["O", 0.6784, 0.9541, 0.8934], ["O", 0.8641, 0.9383, 0.3011], ["O", 0.1086, 0.3705, 0.868], ["O", 0.202, 0.1389, 0.9761], ["Ta", 0.6971, 0.6571, 0.2768], ["La", 0.1203, 0.1678, 0.7735], ["O", 0.2946, 0.3515, 0.3793], ["O", 0.1141, 0.0395, 0.6069], ["La", 0.2457, 0.3268, 0.0353], ["O", 0.1861, 0.8992, 0.8833], ["O", 0.356, 0.1134, 0.4699], ["O", 0.8155, 0.6045, 0.626], ["O", 0.9723, 0.2536, 0.3458], ["O", 0.8283, 0.1634, 0.0262], ["La", 0.4739, 0.4486, 0.3142], ["La", 0.1733, 0.9872, 0.1034], ["Ta", 0.2323, 0.6786, 0.3633], ["Ta", 0.3431, 0.2827, 0.5345], ["O", 0.3684, 0.414, 0.8748], ["La", 0.4532, 0.819, 0.2204], ["O", 0.2322, 0.6333, 0.5255], ["O", 0.7757, 0.4135, 0.4451], ["Ta", 0.3267, 0.8458, 0.8283], ["La", 0.2177, 0.9654, 0.4334], ["La", 0.7809, 0.9853, 0.1184], ["La", 0.4307, 0.6927, 0.5915], ["O", 0.809, 0.9027, 0.6711], ["O", 0.208, 0.5467, 0.003], ["O", 0.7712, 0.5262, 0.2004], ["O", 0.3715, 0.4317, 0.6074], ["O", 0.3385, 0.9967, 0.2406], ["O", 0.3368, 0.6018, 0.2707], ["O", 0.7678, 0.7585, 0.1559], ["O", 0.5152, 0.2925, 0.4546], ["O", 0.5953, 0.4614, 0.9566], ["O", 0.3303, 0.8639, 0.6584], ["La", 0.4189, 0.5984, 0.9832], ["La", 0.4841, 0.0334, 0.627], ["O", 0.039, 0.5895, 0.8338], ["O", 0.6084, 0.0461, 0.4514], ["Ta", 0.6835, 0.823, 0.7925], ["O", 0.7994, 0.1442, 0.2691], ["O", 0.3526, 0.7964, 0.4137], ["O", 0.3359, 0.6771, 0.7989], ["O", 0.5767, 0.9874, 0.1608], ["O", 0.881, 0.0693, 0.5102], ["O", 0.5875, 0.7196, 0.8742], ["O", 0.0782, 0.6035, 0.3531], ["O", 0.9771, 0.6496, 0.0571], ["O", 0.3836, 0.8258, 0.9975], ["O", 0.5615, 0.6378, 0.1655], ["O", 0.585, 0.2228, 0.9272], ["O", 0.8236, 0.6961, 0.3878], ["O", 0.0379, 0.8043, 0.6927], ["O", 0.4274, 0.2094, 0.0993], ["O", 0.7179, 0.3844, 0.6602], ["O", 0.8134, 0.7398, 0.8528], ["La", 0.2173, 0.4979, 0.7432], ["La", 0.7359, 0.8859, 0.4701], ["O", 0.6055, 0.5757, 0.4143], ["O", 0.6421, 0.1563, 0.6831], ["O", 0.0549, 0.3951, 0.1154], ["La", 0.9924, 0.6675, 0.546], ["O", 0.1733, 0.806, 0.2699], ["La", 0.526, 0.36, 0.7514], ["La", 0.0041, 0.7983, 0.8957], ["Ta", 0.5424, 0.3302, 0.0505], ["La", 0.7428, 0.608, 0.0036], ["O", 0.3948, 0.2109, 0.6814], ["O", 0.0046, 0.8682, 0.4797], ["O", 0.4206, 0.4319, 0.1133], ["O", 0.1834, 0.2803, 0.5801], ["La", 0.7188, 0.2261, 0.5102], ["O", 0.6095, 0.7962, 0.3403], ["O", 0.9885, 0.9036, 0.0791], ["Ta", 0.9339, 0.088, 0.3528], ["La", 0.8551, 0.3219, 0.1596], ["O", 0.6278, 0.3167, 0.1863]]}, "structure_after_r2scan": {"lattice_angstrom": [[11.488, 0.216, 0.25], [0.216, 11.975, 0.197], [0.25, 0.197, 10.871]], "sites_fractional": [["O", 0.0553, 0.4883, 0.5964], ["O", 0.5484, 0.5191, 0.6518], ["O", 0.9594, 0.0049, 0.7912], ["La", 0.7898, 0.1478, 0.8144], ["La", 0.9249, 0.4233, 0.7569], ["O", 0.4421, 0.9536, 0.8308], ["Ta", 0.9847, 0.9424, 0.6304], ["O", 0.6003, 0.8391, 0.6474], ["La", 0.4795, 0.1329, 0.2865], ["Ta", 0.6904, 0.4899, 0.5627], ["La", 0.5024, 0.0708, 0.9667], ["La", 0.9737, 0.7787, 0.2504], ["O", 0.8847, 0.4606, 0.9738], ["O", 0.9462, 0.2392, 0.7397], ["La", 0.0933, 0.4014, 0.4028], ["O", 0.0849, 0.0586, 0.2825], ["Ta", 0.0457, 0.5184, 0.0026], ["O", 0.6944, 0.9661, 0.8897], ["O", 0.8692, 0.9579, 0.2997], ["O", 0.1152, 0.3753, 0.8665], ["O", 0.2045, 0.1398, 0.9702], ["Ta", 0.6992, 0.6665, 0.2903], ["La", 0.1268, 0.1592, 0.7672], ["O", 0.2917, 0.3458, 0.3676], ["O", 0.118, 0.0291, 0.5982], ["La", 0.2413, 0.3192, 0.0392], ["O", 0.1895, 0.8965, 0.878], ["O", 0.3448, 0.1094, 0.4591], ["O", 0.8101, 0.5675, 0.6266], ["O", 0.9639, 0.2604, 0.3553], ["O", 0.8286, 0.1778, 0.0191], ["La", 0.4854, 0.4459, 0.3289], ["La", 0.183, 0.9794, 0.0896], ["Ta", 0.2422, 0.6822, 0.3619], ["Ta", 0.3175, 0.2646, 0.5276], ["O", 0.3992, 0.3845, 0.9042], ["La", 0.4692, 0.8345, 0.2083], ["O", 0.2709, 0.6273, 0.5268], ["O", 0.7193, 0.3967, 0.4249], ["Ta", 0.3348, 0.8356, 0.833], ["La", 0.2198, 0.959, 0.4202], ["La", 0.7927, 0.0032, 0.1104], ["La", 0.4592, 0.7072, 0.5714], ["O", 0.8204, 0.8776, 0.6575], ["O", 0.2125, 0.5352, 0.9918], ["O", 0.7687, 0.5358, 0.2154], ["O", 0.3431, 0.3986, 0.615], ["O", 0.3417, 0.9976, 0.2261], ["O", 0.3403, 0.6062, 0.2567], ["O", 0.7681, 0.7675, 0.1642], ["O", 0.4997, 0.2791, 0.4663], ["O", 0.5986, 0.4782, 0.9755], ["O", 0.3438, 0.864, 0.6534], ["La", 0.4101, 0.6, 0.0113], ["La", 0.4713, 0.0259, 0.6209], ["O", 0.0378, 0.592, 0.8325], ["O", 0.6017, 0.0484, 0.4401], ["Ta", 0.6918, 0.8351, 0.7963], ["O", 0.7991, 0.1558, 0.2738], ["O", 0.3553, 0.7985, 0.402], ["O", 0.3488, 0.6767, 0.8026], ["O", 0.5828, 0.0025, 0.1456], ["O", 0.8828, 0.0683, 0.5192], ["O", 0.5949, 0.7387, 0.8884], ["O", 0.0867, 0.6196, 0.369], ["O", 0.9918, 0.6521, 0.0726], ["O", 0.366, 0.8055, 0.0133], ["O", 0.5686, 0.6513, 0.1707], ["O", 0.5995, 0.2399, 0.9191], ["O", 0.8236, 0.7047, 0.4002], ["O", 0.0519, 0.8055, 0.6916], ["O", 0.4245, 0.2134, 0.0895], ["O", 0.7199, 0.3562, 0.6658], ["O", 0.8194, 0.7456, 0.8546], ["La", 0.2234, 0.5155, 0.7401], ["La", 0.7364, 0.8954, 0.464], ["O", 0.6034, 0.5854, 0.431], ["O", 0.618, 0.1423, 0.6852], ["O", 0.0544, 0.4059, 0.1384], ["La", 0.9765, 0.6716, 0.5646], ["O", 0.1779, 0.8099, 0.264], ["La", 0.5069, 0.3274, 0.732], ["La", 0.0076, 0.7957, 0.901], ["Ta", 0.531, 0.3444, 0.0396], ["La", 0.7373, 0.6182, 0.0078], ["O", 0.3558, 0.1853, 0.6893], ["O", 0.0098, 0.8632, 0.4693], ["O", 0.4113, 0.4294, 0.1352], ["O", 0.1567, 0.2653, 0.5584], ["La", 0.7009, 0.214, 0.4944], ["O", 0.6, 0.7944, 0.3649], ["O", 0.9919, 0.9076, 0.0753], ["Ta", 0.9377, 0.1016, 0.3535], ["La", 0.8381, 0.3324, 0.1633], ["O", 0.6117, 0.3175, 0.1883]]}, "run_times": ["r²SCAN and HSE06 on the channel's crystal in our DFT code (8 atoms): 8 s on 16 vCPUs (Intel Xeon).", "melt, quench and vibrations of the glass with PET-MAD, 6 runs (95 atoms): 2,157 to 3,503 s each on 4 vCPUs (AMD EPYC).", "r²SCAN relaxation of the glass in our DFT code, 6 runs (95 atoms): 153 to 1,189 s each on 16 vCPUs (AMD EPYC, Intel Xeon).", "levels of the glass in our DFT code, once with HSE06 and twice with dielectric-dependent PBE0, 6 runs (95 atoms): 379 to 467 s each on 16 vCPUs (AMD EPYC, Intel Xeon).", "melt and quench of the insulator on the channel with PET-MAD, 10 runs (264 atoms): 1,198 to 1,435 s each on 16 vCPUs (AMD EPYC).", "r²SCAN relaxation of the stack in our DFT code, 10 runs (360 atoms): 215 to 1,100 s each on 16 vCPUs (AMD EPYC, Intel Xeon)."]}